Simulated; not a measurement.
{"formula": "Sr6IrZn", "space_group": "C2/m", "property": "electric field gradients and quadrupole couplings", "method": {"name": "r²SCAN+rVV10", "program": "dft", "known_error": "These runs use's own PAW data, which differ from the ground state's."}, "notes": ["The gradients are for atoms at rest. Vzz is the tensor's principal value of largest size. A coupling is the size of eQVzz/h, for the isotope's tabulated quadrupole moment Q (Stone, IAEA, INDC(NDS)-0833, 2021). A site's number counts its element's sites in the structure's order.", "Spin–orbit coupling is left out, which can move the gradients at and beside Ir. In our tests it moved some heavy elements' by next to nothing, and Bi's in Bi₂Se₃ by over half."], "caution": "Some of these results are doubtful; see the notes after them.", "values": {"sites": {"Sr1": {"Vzz_1e21_V_per_m2": -6.12, "asymmetry": 0.01, "isotope": "87Sr", "quadrupole_coupling_size_MHz": 45.2, "highest_NQR_line_MHz": 7.53}, "Sr2": {"Vzz_1e21_V_per_m2": 3.54, "asymmetry": 0.73, "isotope": "87Sr", "quadrupole_coupling_size_MHz": 26.1, "highest_NQR_line_MHz": 4.15}, "Ir": {"Vzz_1e21_V_per_m2": 1.59, "asymmetry": 0.64, "Vzz_axis": "along b", "isotope": "191Ir", "quadrupole_coupling_size_MHz": 31.4, "highest_NQR_line_MHz": 16.7}, "Zn": {"Vzz_1e21_V_per_m2": 0.81, "asymmetry": 0.57, "isotope": "67Zn", "quadrupole_coupling_size_MHz": 2.39, "highest_NQR_line_MHz": 0.679}}}, "structure": {"cell": {"a": 7.578, "b": 12.936, "c": 7.52, "beta": 106.99}, "sites": [["Sr", "4i", 0.249, 0, 0.7702], ["Sr", "8j", 0.2224, 0.1593, 0.2402], ["Ir", "2a", 0, 0, 0], ["Zn", "2d", 0, 0.5, 0.5]], "relaxed_in": "r²SCAN+rVV10", "starting_structure": "a calculated one from the Alexandria database"}, "ground_state": {"method": "r²SCAN+rVV10", "program": "dft", "energy_above_hull_meV_per_atom": 71, "magnetic_order": null}, "notes_on_the_results": {"notes": ["At Ir, a coarser mesh of k-points changes the gradient by 6%.", "By Löwdin's projections in the DFT code, Ir's d orbitals hold 8.37 electrons, and dxy + dx²−y² − (dxz + dyz)/2 − dz² is +0.02, with z along the axis of Vzz. These counts move charge from anions to cations, so they compare only between sites with like neighbours, and to about 0.03 electron. A positive imbalance makes Vzz more positive, but uneven p orbitals, which aren't counted, often outweigh it.", "The gradient at Ir is less sure than the known error says.", "At Sr1, Sr2 and Zn, a coarser mesh of k-points may change the gradient by up to a quarter, or by 0.04 × 10²¹ V/m² where it is small."]}, "run_times": {"this_property": ["r²SCAN+rVV10 single point with electric field gradients (8 atoms, 1,215 k-points): 62 s on 16 vCPUs (Intel Xeon).", "r²SCAN+rVV10 single point with electric field gradients on a coarser k-mesh as a check (8 atoms, 525 k-points): 2.1 min on 4 vCPUs (Intel Xeon).", "r²SCAN+rVV10 single point (8 atoms, 256 k-points): 21 s on 16 vCPUs (AMD EPYC).", "Together these used 31 vCPU-minutes."]}}